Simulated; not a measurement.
{"property": "capture of carriers at a defect's level", "host": "wurtzite GaN", "formula": "GaN", "space_group": "P6_3mc", "defect": "Mo on a site of Ga", "symbol": "Mo_Ga", "level": "(+2/+1)", "series": ["Capture at the levels of Mo_Ga in wurtzite GaN", "Capture at the (+2/+1) level of Mo_Ga in wurtzite GaN, alone and with a neighbouring defect", "Capture at the (+2/+1) level of defects on a site of Ga in wurtzite GaN", "Capture at the (+2/+1) level of Mo on a cation's site, in several hosts"], "method": "Every value is calculated by DFT, and not measured, in our plane-wave PAW DFT code. Each is under its method's name: the screened hybrid HSE06; DD-r²SCAN, which is r²SCAN with a share of 1/ε∞ = 0.184 of unscreened exact exchange; the middle-range hybrid HISS; or plain r²SCAN, whose gap is too narrow. The cell has 156 sites, on r²SCAN's lattice, with one mean-value k-point and smooth cutoffs centred on 480 eV (HSE06 and HISS) and 510 eV (DD-r²SCAN and r²SCAN). Each charge's start came from a search of many sites, shapes and spins in r²SCAN and HSE06. HSE06 relaxed those starts. To find two states that a downhill path joins, one charge's structure is then given the other charge and relaxed. Each method relaxed both states at those spins, and followed each along the line through the minima, with closed shells kept unpolarised. Lower electronic states were searched for at both minima's structures, and not at the other points. The points take a looser SCF tolerance than the default, which moved a test's energy by under 0.2 meV. Where the carrier leaves its orbital on the defect, the difference of the two curves is extended as a straight line. Levels have Kumagai and Oba's correction (Phys. Rev. B 89, 195205), and count from that method's own band edges. The ions beyond the cell are added, as a second vibration that a point charge displaces, to the relaxation energies, Huang–Rhys factors, light, barriers and cross-sections. Cross-sections follow Alkauskas, Yan and Van de Walle (Phys. Rev. B 90, 075202), on each method's anharmonic curves. All take HSE06's electron–phonon coupling with the bands within 26 meV of the edge, uncorrected for the cell's charge, and a point charge's Sommerfeld factor at HSE06's harmonic mean mass. That analysis is by our own code. There is no spin–orbit coupling, dispersion term, vibrational entropy or narrowing of the gap by vibrations.", "lab_check": {"result": "This kind missed most of the marks that were set before it was compared with measurements. Only its levels passed. The figures are HSE06's, mostly for Si, Ge and GaN, and no gate oxide or silicon nitride was checked.", "levels": "Passed in HSE06 and DD-r²SCAN, and missed in the other two. 55 of 57 were found, and missed by 0.13 eV on average (10% of the gap), and by up to 0.67. DD-r²SCAN's missed by 0.13, HISS's by 0.18 and r²SCAN's by 0.28. Differences within a host missed by 0.14 eV, which is 90% of their mean size, though those over 0.2 eV had the right sign in 93% of pairs. The only three in oxides (Ga₂O₃ and ZnO) were all about 0.4 eV too shallow (34 to 71% of their depth). HSE06's gaps of GaN and AlN are 8% too narrow, and the other hybrids' 5 to 16% too wide. Oxides' gaps may be further off.", "relaxation_energies": "Missed. 20 were too large by 0.17 eV on average (53% of the measured mean), as an offset and not a factor, and the other hybrids' were larger still. In GaN about 0.07 eV of that comes from how the measured ones are defined. Changes within a host were good to 28%, and those over 0.1 eV had the right sign in 96% of pairs. Ten phonon energies were 37% too low, largely as they leave out the ions beyond the cell.", "light": "Missed. All 16 energies were too low, by 0.45 eV on average (17%; DD-r²SCAN's missed by 12% and HISS's by 11%) and by up to 1.3 in ZnO, though changes over 0.2 eV within a host all had the right sign. Ten widths in GaN were within 11% on average, but their order was unreliable.", "cross_sections": "Missed badly. 30 of 44 got a value. The 16 that release under three times their relaxation energy were off by a median factor of 10, and by up to 10⁵. The other 14 were off by a median factor of about 6,000, and by up to 10¹⁰ or more, nearly all too low, as were all 7 at attractive centres.", "barriers": "Missed. The cross-sections' own had a value for only 11, which missed by 0.02 eV on average, or as much as their size. Of the 16 classical barriers on the curves, 8 were under 0.1 eV, and the rest were 0.12 to 2.3 eV. So a high barrier or a small cross-section here doesn't show that the real capture is slow."}, "known_error": "A random sample, of 69 levels of 25 defects, was repeated in HSE06 in a cell about twice as large, at one k-point. In gaps over 2 eV the levels moved by 0.3% of the gap on average, the relaxation energies by 1.5% of their mean and the barriers by 5% of theirs. In narrower gaps those were 1.3%, 7% and 27%, the last mostly in a few cases. Cross-sections typically moved under twofold, but at worst by over 10⁵ (in Ge). By the later, fuller set of those repeats, about one in nine distances between the minima, and one in seven Huang–Rhys factors, moved by 10% or more. Searching 26 crossings in all coordinates changed their barriers by about 20% of their mean, and lowered 5 by over 0.1 eV. In a small cell, VASP's HSE06 repeated 172 sums of the two relaxation energies to 0.3% of their mean in the wider gaps, and to 0.5% in the narrower. In one more it ended in another electronic state, and was 55% higher. A barrier that rests on an extended curve is rough. Searching 47 defects again, with three times the random moves, found a state that was over 0.1 eV lower at 5 of their 154 stable charges (3%), all in oxides.", "definitions": "Q is the mass-weighted distance along the straight line from the higher charge's minimum (x = 0) to the lower's (x = 1). A charge's relaxation energy is its energy at the other's structure above its own minimum. Its phonon energy is from the cell's curvature along Q about that minimum, and its Huang–Rhys factor counts the phonons in its relaxation. A barrier on the curves is the least classical energy at which the two states meet, with the carrier at its band's edge. Tunnelling or a crossing off the line can make a real activation energy far lower, and a repulsive centre's field adds to it. Marcus's is (released − λ)²/4λ, for the mean relaxation energy λ, where the two are within twofold. A capture is inverted if it releases more than the final charge's relaxation energy. Light's energies are vertical ones, between the level and that band's edge. They're given where they lie in the gap and both charges keep the carrier on the defect, and don't show that it glows. A width is at half height, for a Gaussian. It takes one vibration along the line for all those in the cell, and so is narrower than they would give wherever soft and stiff ones both take part. A cross-section is for direct capture by many phonons alone, into one final structure, and is the coefficient over √(3kT/m), with the density-of-states mass. It leaves out capture through excited or hydrogen-like states, other vibrations, Auger capture and light, so a real one can be far larger. The carrier is taken to be in its band, though many oxides trap holes by themselves. A host's atom between the sites, with an empty site beside it, has sometimes just swung aside by about 1 Å, with its bonds whole. A small v is a vacancy.", "band_gap_eV": {"HSE06": 3.21, "DD-r²SCAN": 3.69, "HISS": 4.06, "r²SCAN": 2.36}, "level_above_valence_band_eV": {"HSE06": 1.26, "DD-r²SCAN": 1.37, "HISS": 1.38, "r²SCAN": 0.83}, "distance_between_the_minima_u½Å": {"HSE06": 1.14, "DD-r²SCAN": 1.14, "HISS": 1.19, "r²SCAN": 1.09}, "longest_move_of_an_atom_Å": {"HSE06": 0.08, "DD-r²SCAN": 0.08, "HISS": 0.09, "r²SCAN": 0.08}, "part_of_each_relaxation_energy_from_ions_beyond_the_cell_eV": 0.14, "states": [{"charge": 2, "net_spin_μB": 1, "structure_in_HSE06": "One Mo lies on a 4-fold site of Ga, with 4 N at 1.90 to 1.93 Å.", "relaxation_energy_eV": {"HSE06": 0.63, "DD-r²SCAN": 0.65, "HISS": 0.71, "r²SCAN": 0.56}, "phonon_energy_meV": {"HSE06": 57, "DD-r²SCAN": 58, "HISS": 59, "r²SCAN": 55}, "Huang_Rhys_factor": {"HSE06": 10.0, "DD-r²SCAN": 10.0, "HISS": 11.0, "r²SCAN": 9.1}}, {"charge": 1, "net_spin_μB": 2, "structure_in_HSE06": "One Mo lies on a 4-fold site of Ga, with 4 N at 1.97 to 2.02 Å.", "relaxation_energy_eV": {"HSE06": 0.63, "DD-r²SCAN": 0.65, "HISS": 0.72, "r²SCAN": 0.57}, "phonon_energy_meV": {"HSE06": 56, "DD-r²SCAN": 57, "HISS": 58, "r²SCAN": 55}, "Huang_Rhys_factor": {"HSE06": 10.0, "DD-r²SCAN": 10.0, "HISS": 12.0, "r²SCAN": 9.4}}], "electron_capture": {"reaction": "Mo_Ga(+2) + e⁻ → Mo_Ga(+1)", "centre": "attractive", "energy_released_eV": {"HSE06": 1.95, "DD-r²SCAN": 2.32, "HISS": 2.68, "r²SCAN": 1.54}, "Marcus's_barrier_eV": {"HSE06": 0.69, "DD-r²SCAN": 1.08, "HISS": 1.35, "r²SCAN": 0.42}, "emitted_light_eV": {"HSE06": 1.32, "DD-r²SCAN": 1.67, "HISS": 1.96, "r²SCAN": 0.97}, "its_width_at_0_K_eV": {"HSE06": 0.47, "DD-r²SCAN": 0.48, "HISS": 0.51, "r²SCAN": 0.45}, "absorbed_light_that_frees_the_carrier_eV": {"HSE06": 2.58, "DD-r²SCAN": 2.97, "HISS": 3.39, "r²SCAN": 2.1}, "doubts_on_the_cross_section": "In HSE06 the capture releases over three times its relaxation energy, where one vibration gives far too little, and other routes usually take over. The coupling is that of one of several orbitals of nearly the same energy, so the carrier's own may differ. An attractive centre often captures much faster through its hydrogen-like states.", "direct_multiphonon_cross_section_at_300_K_cm²": {"HSE06": 1.3e-20, "DD-r²SCAN": 5.3e-23, "HISS": 1.1e-24, "r²SCAN": 1.1e-18}, "its_range_among_the_hybrids_in_decades": 4.1, "in_HSE06": {"coupling_eV_per_u½Å": 0.0086, "coupling_taken_at": "Mo_Ga(+1)", "Sommerfeld_factor_at_300_K": 15.0, "coefficient_at_300_K_cm³_per_s": 3.4e-13, "cross_section_cm²": {"150 K": 9.7e-21, "450 K": 3.5e-20}, "its_activation_energy_near_300_K_eV": 0.04}}, "hole_capture": {"reaction": "Mo_Ga(+1) + h⁺ → Mo_Ga(+2)", "centre": "repulsive", "energy_released_eV": {"HSE06": 1.26, "DD-r²SCAN": 1.37, "HISS": 1.38, "r²SCAN": 0.83}, "barrier_rests_on_an_extended_curve_in": "HSE06, DD-r²SCAN and HISS", "barrier_on_the_curves_eV": {"r²SCAN": 0.03}, "Marcus's_barrier_eV": {"HSE06": 0.16, "DD-r²SCAN": 0.2, "HISS": 0.15, "r²SCAN": 0.03}, "emitted_light_eV": {"HSE06": 0.63, "DD-r²SCAN": 0.72, "HISS": 0.67, "r²SCAN": 0.26}, "its_width_at_0_K_eV": {"HSE06": 0.47, "DD-r²SCAN": 0.47, "HISS": 0.5}, "absorbed_light_that_frees_the_carrier_eV": {"HSE06": 1.89, "DD-r²SCAN": 2.02, "HISS": 2.1, "r²SCAN": 1.4}, "doubts_on_the_cross_section": "The coupling along the line is very weak, as it is where symmetry forbids it, so other vibrations, or a band just past the edge, may carry the capture.", "direct_multiphonon_cross_section_at_300_K_cm²": {"HSE06": 3.5e-22, "DD-r²SCAN": 1.4e-22, "HISS": 3.5e-22, "r²SCAN": 3.8e-21}, "its_range_among_the_hybrids_in_decades": 0.4, "in_HSE06": {"coupling_eV_per_u½Å": 0.0005, "coupling_taken_at": "Mo_Ga(+2)", "Sommerfeld_factor_at_300_K": 0.0056, "coefficient_at_300_K_cm³_per_s": 3.5e-15, "cross_section_cm²": {"150 K": 5.1e-23, "450 K": 1.1e-21}, "its_activation_energy_near_300_K_eV": 0.07}}, "agreement_between_methods": {"the_level_lies": {"in the gap's lower half": "HSE06, DD-r²SCAN, HISS and r²SCAN"}, "the_lower_barrier_on_the_curves_is": {"the hole's": "HSE06, DD-r²SCAN, HISS and r²SCAN"}, "the_electron's_capture_is": {"inverted": "HSE06, DD-r²SCAN, HISS and r²SCAN"}, "the_hole's_capture_is": {"inverted": "HSE06, DD-r²SCAN, HISS and r²SCAN"}, "range_of_λ_among_the_hybrids_as_percent_of_its_mean": 13}, "atoms_in_HSE06": {"orbital_that_takes_the_carrier": "By Löwdin's projections at x = 0.5 and one k-point, which can make like atoms differ, it has 65% on Mo1 (mostly d), and 1% on the half of the atoms that is furthest from the defect.", "bonds_and_near_distances_that_change_most_Å_from_+2_to_+1": ["N4–Mo1 1.931 → 2.017", "Ga1–N1 2.070 → 1.987", "N2–Ga2 2.048 → 1.976", "N1–Mo1 1.902 → 1.973", "Ga3–N3 2.046 → 1.976", "N2–Mo1 1.914 → 1.973"], "columns": "atom | place at x = 0, in Å from the defect's middle | move to x = 1, in Å | moments at x = 0 and 1, in μB | Bader charges likewise", "nearest_atoms": ["Mo1 | 0.00 0.00 0.00 | -0.01 0.01 -0.03 | 0.73 1.52 | 2.14 1.90", "N1 | 1.58 -0.92 -0.55 | 0.05 -0.02 -0.05 | 0.02 0.05 | -1.56 -1.61", "N2 | -0.04 1.82 -0.59 | 0.03 0.07 -0.01 | 0.03 0.05 | -1.56 -1.61", "N3 | -1.60 -0.88 -0.60 | -0.05 -0.06 0.00 | 0.03 0.05 | -1.56 -1.61", "N4 | -0.01 0.00 1.93 | -0.01 0.00 0.06 | 0.04 0.06 | -1.56 -1.62", "Ga1 | 1.60 -0.92 -2.62 | 0.01 -0.01 0.03 | 0.00 0.02 | 1.69 1.69", "Ga2 | 1.63 2.80 0.06 | -0.01 0.00 0.00 | 0.00 0.02 | 1.69 1.69", "Ga3 | -1.61 -2.81 0.06 | -0.01 0.01 0.00 | 0.00 0.02 | 1.69 1.69"]}, "curves_in_HSE06": {"columns": "x | Q in u½Å | the cell's energy in eV above its own minimum, of Mo_Ga(+2) | of Mo_Ga(+1). Brackets mark a point that the curve leaves out, as one charge's electrons are changing their state there or before it, and a dash one that wasn't obtained.", "points": ["-2.17 | -2.47 | 2.610 | (4.678)", "-1.61 | -1.84 | 1.409 | 3.395", "-1.07 | -1.22 | 0.609 | 2.123", "-0.53 | -0.60 | 0.145 | 1.149", "0.00 | 0.00 | 0.000 | 0.488", "0.25 | 0.28 | 0.031 | 0.274", "0.50 | 0.57 | 0.124 | 0.121", "0.75 | 0.85 | 0.277 | 0.030", "1.00 | 1.14 | 0.487 | 0.000", "1.54 | 1.75 | (1.074) | 0.138", "2.12 | 2.42 | – | 0.597", "2.72 | 3.10 | – | 1.398", "3.35 | 3.82 | – | 2.599"]}, "host_crystal": {"primitive_cell_Å": ["3.1839 0.0000 0.0000", "-1.5920 2.7574 0.0000", "0.0000 0.0000 5.1846"], "supercell_matrix": [[3, -1, 1], [-2, -3, 2], [1, -2, -2]], "nearest_image_Å": 12.6, "means_over_directions_in_r²SCAN": {"optical_permittivity": 5.43, "static_permittivity": 9.95, "mean_longitudinal_optical_phonon_meV": 91}, "masses_of_one_band_and_valley_in_HSE06": {"electron": {"density_of_states": 0.2, "harmonic_mean": 0.2}, "hole": {"density_of_states": 1.4, "harmonic_mean": 0.51}}}, "run_times": ["HSE06 relaxation and search for lower electronic states in our DFT code, 3 runs (156 atoms): 22 to 44 s each on one H200.", "HSE06 in our DFT code: both charges' relaxations, the points of both curves, and the searches for lower electronic states (156 atoms): 217 s on one H200.", "HSE06 relaxation of the perfect supercell, and band edges in the primitive cell, in our DFT code (156 atoms): 19 s on one H200.", "HSE06 electron–phonon couplings with the band edges in our DFT code (156 atoms): 154 s on one H200.", "DD-r²SCAN in our DFT code: both charges' relaxations, the points of both curves, and the searches for lower electronic states (156 atoms): 292 s on one H200.", "DD-r²SCAN relaxation of the perfect supercell, and band edges in the primitive cell, in our DFT code (156 atoms): 17 s on one H200.", "HISS in our DFT code: both charges' relaxations, the points of both curves, and the searches for lower electronic states (156 atoms): 279 s on one H200.", "HISS relaxation of the perfect supercell, and band edges in the primitive cell, in our DFT code (156 atoms): 28 s on one H200.", "r²SCAN in our DFT code: both charges' relaxations, the points of both curves, and the searches for lower electronic states (156 atoms): 920 s on 32 vCPUs (Intel Xeon).", "r²SCAN relaxation of the perfect supercell, and band edges in the primitive cell, in our DFT code (156 atoms): 12 s on one H200."]}